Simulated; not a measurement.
{"formula": "K2Cu2OsO6", "space_group": "R-3m", "property": "relaxed structure and formation energy", "method": {"name": "r²SCAN+U (U = 3 eV on Cu)", "program": "dft", "known_error": "On oxides, oxysalts and halides of mono- and divalent Cu in our tests, each left out of the fit of its elements' energies, it missed measured formation enthalpies by 0.02 eV per atom on average. Its competing phases and elements may have used any of our builds. Put on one zero, their energies agreed within 0.13 meV per atom in nine of ten, but about one magnetic run in fifty ended in another state."}, "notes": ["A learned potential took the relaxation's first steps, and DFT finished it. No distortion of lower symmetry was looked for, except any that an order of spins or orbitals brings, so the crystal may be unstable against one.", "The values with spin–orbit coupling rest on a further run, with no atom moved. All the others leave it out.", "The hull is built from a list of measured and predicted phases of these elements, in the same method. Most of those were relaxed by a learned potential and then loosely by DFT, which in a few left the potential's cell as it was.", "The energies of the metals with a U, and of O₂, F₂ and Cl₂, each have a shift that is fitted to measured formation enthalpies.", "The formation energy is relative to bcc K, Cu's fitted energy, hcp Os and O₂'s fitted energy.", "Our list of phases has no other structure of this formula, so none was compared.", "Its two gaps alone don't show whether spin–orbit coupling has inverted the bands.", "r²SCAN+U puts Cu's and Ag's filled d levels too high, so such a compound's gap is typically 0.8 to 1.5 eV too narrow, and can close.", "With spin–orbit coupling a gap in r²SCAN+U is usually too narrow, unless the bands are inverted, so it needn't be nearer the real one than the gap without."], "caution": "Some of these results are doubtful; see the notes after them.", "values": {"formation_energy_eV_per_atom": -1.258, "energy_above_hull_meV_per_atom": 93, "band_gap_eV": 0.35, "gap_is_direct": false, "least_direct_gap_eV": 0.39, "density_g_per_cm3": 5.31, "volume_Å3_per_atom": 13.99, "magnetic_order": "none", "formation_energy_with_spin_orbit_eV_per_atom": -1.257, "band_gap_with_spin_orbit_eV": 0.23, "least_direct_gap_with_spin_orbit_eV": 0.26, "dimensions_of_bonding": 3, "is_polar": false, "nearest_neighbours_Å": {"Os–O": 1.86, "Cu–O": 1.87, "K–O": 2.79}, "neighbours": {"K": "9 O (3 at 2.79 and 6 at 3.00 Å) [3 more O at 3.43 Å]", "Cu": "3 O at 1.87 Å and 1 Cu at 2.72 Å [CuO₃ trigonal plane]", "Os": "6 O at 1.86 Å [OsO₆ octahedron]", "O": "1 Os at 1.86 Å, 1 Cu at 1.87 Å (Os–O–Cu 148°) and 3 K (1 at 2.79 and 2 at 3.00 Å)"}, "shortest_distances_of_other_pairs_Å": {"K–Cu": 3.02, "K–Os": 3.45, "Cu–Os": 3.59, "K–K": 3.76}, "lowest_mixture_of_other_formulas": [{"formula": "K2OsO4", "space_group": "Amm2", "share_of_atoms": 0.636, "formation_energy_eV_per_atom": -1.658, "structure_is_from": "our own calculations"}, {"formula": "CuO", "space_group": "C2/c", "share_of_atoms": 0.364, "formation_energy_eV_per_atom": -0.813, "structure_is_from": "the Materials Project"}], "energy_above_that_mixture_meV_per_atom": 93}, "structure": {"cell": {"a": 5.832, "c": 15.667}, "sites": [["K", "6c", 0, 0, 0.2204], ["Cu", "6c", 0, 0, 0.4133], ["Os", "3a", 0, 0, 0], ["O", "18h", 0.1486, 0.8514, 0.0705]], "relaxed_in": "r²SCAN+U (U = 3 eV on Cu)", "before_relaxation": {"source": "a calculated one from the Alexandria database", "space_group": "R-3m", "cell": {"a": 5.863, "c": 16.3}, "sites": [["K", "6c", 0, 0, 0.2155], ["Cu", "6c", 0, 0, 0.407], ["Os", "3a", 0, 0, 0], ["O", "18h", 0.1505, 0.8495, 0.0696]]}}, "notes_on_the_results": {"notes": ["With a gap as narrow as this crystal's, r²SCAN+U can put the wrong valley lowest, as it does in Ge.", "Through its 3 O, Cu shares corners with 3 Os. Through its 6 O, Os shares corners with 6 Cu. That count leaves out K.", "No lower state came from starting with parallel or opposed spins.", "Occupations of the d shells' natural orbitals, out of 1 for each spin, with U = 3 eV on Cu: Cu, 0.99 × 2, 0.96, 0.94 × 2 in both spins.", "The band gap is indirect, from the zone-boundary point k = (0, 0, 1.5) to Γ. The least direct gap lies at the zone-boundary point k = (0, 0, 1.5). Here k is in the reciprocal axes of the conventional cell."]}, "run_times": {"relaxation_and_ground_state": ["The learned potential PET-MAD, first guess at the structure, which DFT may not use (11 atoms): 11 s on 4 vCPUs (AMD EPYC).", "r²SCAN+U single point, 6 runs (11 atoms): from 9 s (108 k-points) to 21 s (400 k-points) on 4 vCPUs (Intel Xeon), summing to 80 s.", "r²SCAN+U relaxation (11 atoms, 5×5×5 k-mesh, 6 steps): 17 s on 4 vCPUs (Intel Xeon).", "r²SCAN+U single point (11 atoms, 108 k-points, spin-polarised, light settings): 15 s on 4 vCPUs (Intel Xeon).", "r²SCAN+U single point with band energies (11 atoms, 320 k-points, bands at 102 k-points): 8 s on 16 vCPUs (Intel Xeon).", "r²SCAN+U single point with band energies, 2 runs (11 atoms, 320 k-points): 10 s (bands at 7 k-points) and 12 s (bands at 22 k-points) on 4 vCPUs (Intel Xeon).", "r²SCAN+U+SOC single point with band energies, 2 runs (11 atoms, 108 k-points): 10 s (with a search for the band edges over many further k-points) and 40 s (bands at 8 k-points) on 16 vCPUs (Intel Xeon).", "Together these used 25 vCPU-minutes."]}}